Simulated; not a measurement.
{"formula": "Ca2Al2Se5", "space_group": "P-3m1", "property": "band gap under pressure", "method": {"name": "r²SCAN+rVV10, from cells of slightly less and more volume with the shape and atoms relaxed, at 0 K", "program": "dft", "known_error": "In our tests of r²SCAN on nine mostly stiff crystals without moments, the gap's dE/d ln V was on average 1.0 eV from the measured one and its dE/dP 7 meV per GPa, though a soft crystal's error per GPa can be many times that."}, "notes": ["Its molecules, chains or layers are only weakly bound to one another, so the modulus, and any slope per GPa, is rough.", "The remaining notes are on the crystal's structure and ground state.", "The gap in r²SCAN+rVV10 is typically 20 to 30% too narrow, by our tests."], "values": {"gap_slope_with_pressure_meV_per_GPa": 72.8, "gap_slope_with_log_volume_eV": -2.61, "least_direct_gap_slope_with_log_volume_eV": -2.61, "hydrostatic_bulk_modulus_GPa": 35.8}, "structure": {"cell": {"a": 4.006, "c": 16.669}, "sites": [["Ca", "2d", "1/3", "2/3", 0.1056], ["Al", "2d", "1/3", "2/3", 0.6582], ["Se", "1a", 0, 0, 0], ["Se", "2d", "1/3", "2/3", 0.4013], ["Se", "2d", "1/3", "2/3", 0.7949]], "relaxed_in": "r²SCAN+rVV10", "starting_structure": "a guess, made by putting other elements into another crystal's structure, and relaxing or resizing it with learned potentials"}, "ground_state": {"method": "r²SCAN+rVV10", "program": "dft", "energy_above_hull_meV_per_atom": 85, "band_gap_eV": 1.34, "magnetic_order": "none"}, "notes_on_the_results": {"notes": ["With 2% less and more volume (steps of 0.02 in ln V), and the shape and atoms relaxed, the pressure changes by +0.81 and −0.62 GPa, which is a bulk modulus of 35.8 GPa. Each 1% of volume changes a by 0.23% and c by 0.54%.", "The r²SCAN+rVV10 gap changes by +57 meV when squeezed and by −47 meV when stretched, so dE/d ln V is −2.61 eV and dE/dP is 72.8 meV per GPa.", "The gap stays direct, so the least direct gap has nearly the same slope."]}, "run_times": {"this_property": ["r²SCAN+rVV10 relaxation in a fixed cell, 7 runs (9 atoms, 225 k-points): from 7 s (1 step) to 17 s (5 steps) on 16 vCPUs (AMD EPYC), summing to 81 s.", "r²SCAN+rVV10 single point with band energies, 3 runs (9 atoms, 72 k-points): from 10 s (bands at 26 k-points) to 11 s (bands at 33 k-points) on 4 vCPUs (AMD EPYC), summing to 31 s.", "Together these used 24 vCPU-minutes."]}}